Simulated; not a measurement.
{"formula": "Na3MoO4Cl", "space_group": "P4/nmm", "property": "relaxed structure and ground state", "method": {"name": "r²SCAN", "program": "VASP 6.6.1", "in_general": "The crystal is relaxed with density functional theory in VASP, a plane-wave PAW code, using r²SCAN, a meta-GGA functional, with spin. DFT starts from a learned potential's guess (PET-MAD or PET-OMat) where that lies near the starting structure, and from the starting structure too where the guess goes far. A few collinear magnetic orders are tried wherever a moment survives, and the relaxation keeps the starting symmetry unless such an order lowers it. All this is at 0 K, for perfectly ordered crystals, without zero-point energy, spin–orbit coupling, a Hubbard U or long-range dispersion forces. VASP gives the energies, forces and stresses, and our own optimiser moves the atoms and the cell, with the stress corrected for the finite cutoff."}, "structure": {"origin_choice": 2, "cell": {"a": 7.44, "c": 5.291}, "sites": [["Na", "2c", 0.25, 0.25, 0.3553], ["Na", "4d", 0, 0, 0], ["Mo", "2b", 0.75, 0.25, 0.5], ["O", "8i", 0.25, 0.5599, 0.2982], ["Cl", "2c", 0.25, 0.25, 0.8406]], "relaxed_in": "r²SCAN", "starting_structure": "a measured one from the Crystallography Open Database", "before_relaxation": {"space_group": "P4/nmm", "origin_choice": 2, "cell": {"a": 7.494, "c": 5.341}, "sites": [["Na", "2c", 0.25, 0.25, 0.3642], ["Na", "4d", 0, 0, 0], ["Mo", "2b", 0.75, 0.25, 0.5], ["O", "8i", 0.25, 0.5616, 0.3025], ["Cl", "2c", 0.25, 0.25, 0.8478]]}}, "values": {"volume_Å3_per_atom": 16.27, "density_g_per_cm3": 3.0, "formation_energy_eV_per_atom": -2.221, "cohesive_energy_eV_per_atom": 4.59, "band_gap_eV": 4.78, "least_direct_gap_eV": 4.81, "magnetic_order": "none"}, "measured": ["Measured at an unlisted temperature: a = 7.494 Å and c = 5.341 Å (Han et al., Journal of Solid State Chemistry, 2016; COD 1561543). The relaxed volume is 2.4% smaller. In the measured cell, the relaxed fractional coordinates put every atom within 0.05 Å of its measured place."], "notes_on_the_results": {"notes": ["Relaxed Na₃MoO₄Cl: space group P4/nmm, 18 atoms in the primitive cell, 16.27 Å³ per atom, 3.00 g/cm³", "Neighbours: Na1 has 4 O at 2.32 Å and 2 Cl at 2.57 and 2.72 Å [NaO₄Cl₂ octahedron, angles 83 to 97°]. Na2 has 4 O at 2.48 Å and 2 Cl at 2.76 Å [NaO₄Cl₂ octahedron, angles 79 to 101°]. Mo has 4 O at 1.77 Å [MoO₄ tetrahedron]. O has 1 Mo at 1.77 Å and 3 Na (1 at 2.32 and 2 at 2.48 Å). Cl has 6 Na (1 at 2.57, 1 at 2.72 and 4 at 2.76 Å). The shortest Na–Na distance is 3.23 Å and Na–Mo 3.73 Å.", "Formation energy: −2.221 eV per atom, from bcc Na (space group Im-3m), bcc Mo (space group Im-3m), O₂ molecules and Cl₂ molecules.", "Magnetism: no moments survive from a start with parallel spins.", "Band gap (r²SCAN): 4.78 eV, indirect, from Z to Γ. The least direct gap is 4.81 eV, at Γ."]}, "run_times": {"this_calculation": ["VASP, r²SCAN single point, 2 runs (18 atoms): 5.9 min (16 k-points, spin-polarised, light settings) and 6.8 min (72 k-points) on 4 vCPUs (AMD EPYC).", "The learned potential PET-OMat, finite-difference Hessian to precondition DFT's relaxation (18 atoms): 10 s on 4 vCPUs (AMD EPYC).", "VASP, r²SCAN relaxation (18 atoms, 16 k-points, 3 steps): 4.0 min on 16 vCPUs (AMD EPYC).", "VASP, r²SCAN single point with band energies (18 atoms, 45 k-points, bands at 56 k-points): 5.0 min on 16 vCPUs (AMD EPYC).", "Together these used 3.2 vCPU-hours."]}}